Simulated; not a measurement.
{"formula": "BiScO3", "space_group": "R3m", "property": "Bader charges", "method": {"name": "r²SCAN, with Bader's analysis of the density", "program": "our DFT code", "known_error": "In our tests on over 100 crystals, our DFT code's and VASP's mean charges of an element differed by 0.01 e in the median, and by about 0.3 e at most, in perchlorates, where our DFT code's match a calculation with all the electrons."}, "notes": ["A Bader charge is not an oxidation state: in a salt it's usually smaller, and in an alloy it also counts how the atoms share the space.", "Our own script averages the atoms' charges, and gives any maximum of the density on a bond between two like atoms of a non-metal or metalloid to those atoms.", "The values leave out spin–orbit coupling.", "The remaining notes are on the crystal's structure and ground state.", "With spin–orbit coupling a gap in r²SCAN is usually too narrow, so it needn't be nearer the real one than the gap without."], "values": {"mean_charges_e": {"Bi": 1.85, "Sc": 2.1, "O": -1.32}, "mean_basin_volumes_Å3": {"Bi": 21.3, "Sc": 8.4, "O": 14.5}}, "structure": {"cell": {"a": 5.847, "c": 7.436}, "sites": [["Bi", "3a", 0, 0, 0], ["Sc", "3a", 0, 0, 0.4091], ["O", "9b", 0.1545, 0.8455, 0.198]], "relaxed_in": "r²SCAN", "starting_structure": "a calculated one from the Open Quantum Materials Database"}, "ground_state": {"method": "r²SCAN", "program": "our DFT code", "energy_above_hull_meV_per_atom": 47, "magnetic_order": "none"}, "notes_on_the_results": {"notes": ["The remaining notes are on the crystal's structure and ground state.", "Another structure of this formula, one from the Materials Project in space group C2/c, lies 22 meV per atom below the crystal.", "Without spin–orbit coupling, a wide gap in r²SCAN of an oxide of Bi is typically within about 10% of the measured edge of absorption."]}, "run_times": {"this_property": ["Our DFT code, r²SCAN single point with Bader charges (5 atoms, 9×9×9 k-mesh): 9 s on 4 vCPUs (AMD EPYC)."]}}